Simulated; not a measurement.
{"formula": "RbAgCdSe2", "space_group": "Cmme", "property": "Bader charges", "method": {"name": "r²SCAN+rVV10, with Bader's analysis of the density", "program": "our DFT code", "known_error": "In our tests on over 100 crystals, our DFT code's and VASP's mean charges of an element differed by 0.01 e in the median, and by about 0.3 e at most, in perchlorates, where our DFT code's match a calculation with all the electrons."}, "notes": ["A Bader charge is not an oxidation state: in a salt it's usually smaller, and in an alloy it also counts how the atoms share the space.", "Our own script averages the atoms' charges, and gives any maximum of the density on a bond between two like atoms of a non-metal or metalloid to those atoms.", "The remaining notes are on the crystal's structure and ground state.", "r²SCAN+rVV10 puts Cu's and Ag's filled d levels too high, so such a compound's gap is typically 0.6 to 1.1 eV too narrow, and can close."], "values": {"mean_charges_e": {"Rb": 0.83, "Ag": 0.17, "Cd": 0.74, "Se": -0.87}, "mean_basin_volumes_Å3": {"Rb": 29.2, "Ag": 24.5, "Cd": 19.7, "Se": 34.7}}, "structure": {"cell": {"a": 6.336, "b": 14.398, "c": 6.259}, "sites": [["Rb", "4g", 0, 0.25, 0.2348], ["Ag", "4c", 0, 0, 0], ["Cd", "4b", 0.25, 0, 0.5], ["Se", "8m", 0, 0.1195, 0.7166]], "relaxed_in": "r²SCAN+rVV10", "starting_structure": "a calculated one, made by putting other elements into a structure from the Materials Project or the Crystallography Open Database and relaxing it with the learned potential PET-OMat"}, "ground_state": {"method": "r²SCAN+rVV10", "program": "our DFT code", "energy_above_hull_meV_per_atom": 22, "magnetic_order": "none"}, "run_times": {"this_property": ["Our DFT code, r²SCAN+rVV10 single point with Bader charges (10 atoms, 144 k-points): 35 s on 4 vCPUs (AMD EPYC)."]}}